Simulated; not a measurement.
{"film": "amorphous In–Zn oxide (In:Zn = 1:2)", "defect": "one added H", "method": "Plane-wave PAW DFT in VASP 6.6.1, with the potentials In_d, Ga_d_GW, Zn, O and H, at 450 eV, in a periodic amorphous cell of about 72 metal atoms, made self-consistent at the one k-point (¼, ¼, ¼). Each run begins with a rough one in PBEsol, which in a charged cell gives a BRMIX warning, as it starts from neutral atoms. Every run is a single point at a structure that r²SCAN relaxed in our DFT code, in a cell that a learned potential had quenched. A defect's structure is a minimum from a search about one site. It needn't be the lowest there, nor its charge the stable one. The cell has one defect for about 100 O, and a uniform background cancels any charge. Its O are matched to the perfect film's by the least movement, which also names any vacant site, and a distance from the defect is from the nearest of that site and its H. r²SCAN and LAK are meta-GGAs, and HSE06 is a screened hybrid. A shift is a core electron's binding energy, as XPS sees it, less its element's mean in the perfect cell. An initial-state shift has no hole, and is that of the depth of r²SCAN's 1s level, for the metals too. A shift with the hole comes from the cost in total energy of taking an electron from one atom's O 1s, In 3d, Ga 2p or Zn 2p shell and out of the cell, while the valence electrons relax, without spin, and the atoms and the other core electrons are held. That cost less the 1s level's depth is set against its mean over eight O, or two atoms of that metal, drawn at random from the perfect cell, and the difference is added to the initial-state shift. A defect's cell is aligned with the perfect one on the levels of the half of the atoms that lie furthest from the defect. The atoms described are any hydroxyl's O, the nearest metal to any H on metal and, where electrons are trapped, the nearby metal or pair of metals whose spheres gain most s electrons in r²SCAN. Beside an H, those must also match the metals that hold the electrons in our DFT code. If that leaves no O or no metal, the most changed one is added, which is that within 4 Å whose 1s level the defect moves most, up or down. In, Ga and Zn count as bonded to O within 2.65, 2.35 and 2.5 Å, and to H within 2.45, 2.2 and 2.25, and H to O within 1.3.", "film's_making": "The film is modelled by 7 cubic, periodic and stoichiometric cells of 156 atoms, with no surface and no hydrogen of their own. A learned potential cooled each from a melt, at 10 K/ps from 1,900 to 700 K, at no pressure. 1 more of this film's cells was dropped for beginning to crystallise. r²SCAN relaxed the cells to zero pressure, though a cube keeps a shear stress of about 1 GPa, and aged them: it put a vacancy (neutral, and +2) or a proton at each O, or a hydride beside each metal atom, relaxed, undid that and relaxed again, and kept any form that was over 0.04 eV lower with no O–O or metal–metal bond. A wider search can still find lower ones. A sputtered or ALD film isn't made so, and its structure may differ.", "known_errors": "An initial-state shift can have the wrong sign beside a defect: in our first 450 or so defects, r²SCAN's hole added 0.4 to 1.0 eV at a hydroxyl, and took 0.3 to 1.0 eV from a metal with trapped electrons, 0.2 ± 0.1 from a hydride's metal and 0.1 ± 0.2 from an O beside a vacancy. Beside a charged defect that was alone, with no free carriers, the shifts would be roughly 0.2 eV higher for each positive charge and lower for each negative one, which can be 100% of them, and that isn't added. The few drawn atoms leave the zero of the shifts with a hole unsure by about 0.04 eV, or 8% of a shift of 0.5 eV. In five defects' cells, a cutoff of 600 eV or four k-points moved r²SCAN's shifts by at most 0.01 eV, or 2% of their mean size. Between gases, such shifts were within about 5% of those of PySCF with all electrons, though each metal had only two or three gases. No larger cell was tried, and no second code has repeated a film.", "lab_check": "Against hydroxyls' measured O 1s shifts in eight crystalline hydroxides and oxyhydroxides, r²SCAN's were 14% (0.16 eV) off on average, mostly too small, which passes our bar of 25%. LAK's and HSE06's were 12% off. In amorphous InGaZnO₄, ZnGa₂O₄ and ZnAl₂O₄, seven separations of O 1s from a metal's line, less the same in that metal's own oxide, were 92% (0.23 eV) off in r²SCAN, which misses that bar, though the sources themselves scatter by 0.1 to 0.3 eV. The shifts of metal–metal bonds in GaSe and InSe had the right sign and were 33% too small, but are too few for a test. No shift at a vacancy or a hydride was checked.", "series": "XPS shifts: added H atoms in amorphous In–Zn oxide (In:Zn = 1:2)", "cell": {"name": "cell 6, site 130", "atoms_with_no_defect": "In24 Zn48 O84", "side_Å": 12.61, "film's_density_g/cm³": 6.17}, "charge": "−1", "hydrogen_is": "a hydroxyl", "atoms_within_4_Å_of_the_defect_or_described_below,_by_their_numbers_in_this_cell,_xyz_in_Å": "H 156: 0.00 0.00 0.00; O 112: 0.82 0.21 -0.52; O 130: -1.36 -0.39 0.88; Zn 63: -0.99 1.51 1.27; Zn 33: -1.12 -2.18 0.17; Zn 38: 1.87 -1.54 -0.98; O 91: 1.08 1.34 2.03; In 0: 2.44 1.24 0.45; In 8: 0.94 1.13 -2.47; Zn 68: -1.83 2.17 -0.84; O 147: 0.52 -2.94 -0.50; O 152: 0.95 -1.03 -2.84; O 148: 3.22 -0.74 0.39; O 120: -1.77 -2.22 -1.86; Zn 49: -2.04 -1.04 2.53; Zn 36: -2.95 -0.63 -1.70; O 90: -0.93 1.94 -2.78; Zn 29: 0.02 -2.71 -2.50; O 132: 2.87 1.57 -1.71; Zn 41: 1.10 0.05 3.58; O 149: -3.40 1.13 -1.28; O 80: 1.38 -1.93 2.99; O 94: -1.73 -3.03 1.91; Zn 35: 2.98 -1.92 1.86", "about_this_form": ["A wider search in r²SCAN has since found a lower form at this site and charge.", "In r²SCAN this form's highest filled level lies over the conduction edge or within 0.3 eV of it, so in a larger cell the band may take its electrons.", "Its H is bonded as at charge +1, and metals nearby trap the two further electrons. Except in Ga-rich films with no In, such forms nearly always lie over their site's form at +1 in HSE06, even with the Fermi level at the conduction edge."], "atoms": [{"line": "O 1s of atom 112", "is": "a hydroxyl's O", "neighbours_(and_how_many_O_each_metal_has)": "Zn at 2.09 Å (5 O), In at 2.15 Å (5 O), In at 2.16 Å (5 O); H at 0.995 Å", "from_the_defect_Å": 0.99, "in_the_perfect_film": "Zn at 1.97 Å (4 O), Zn at 2.00 Å (4 O), In at 2.19 Å (6 O), In at 2.25 Å (5 O)", "moved_from_there_Å": 1.45, "initial-state_shift_in_r²SCAN_eV": 0.45, "of_which_the_change_from_the_perfect_film_eV": 0.39, "shift_with_the_hole_eV": {"r²SCAN": 1.02, "LAK": 1.11, "HSE06": 0.97}}, {"line": "Zn 2p of atom 68", "is": "a metal with a share of the trapped electrons", "neighbours": "O at 1.93, 1.99 and 2.15 Å; nearest metal Zn at 2.36 Å", "from_the_defect_Å": 2.96, "in_the_perfect_film": "O at 1.87, 1.97, 2.00 and 2.09 Å; nearest metal Zn at 2.75 Å", "moved_from_there_Å": 0.34, "s_electrons_gained_in_r²SCAN": 0.1, "initial-state_shift_in_r²SCAN_eV": 0.23, "of_which_the_change_from_the_perfect_film_eV": -0.07, "shift_with_the_hole_eV": {"r²SCAN": -0.77, "LAK": -0.89, "HSE06": -0.98}}, {"line": "Zn 2p of atom 63", "is": "a metal with a share of the trapped electrons", "neighbours": "O at 1.97, 1.97 and 2.22 Å; nearest metal Zn at 2.36 Å", "from_the_defect_Å": 2.2, "in_the_perfect_film": "O at 1.86, 2.00, 2.02 and 2.03 Å; nearest metal Zn at 2.75 Å", "moved_from_there_Å": 0.61, "s_electrons_gained_in_r²SCAN": 0.09, "initial-state_shift_in_r²SCAN_eV": 0.46, "of_which_the_change_from_the_perfect_film_eV": 0.29, "shift_with_the_hole_eV": {"r²SCAN": -0.5, "LAK": -0.6, "HSE06": -0.69}}], "other_atoms_within_4_Å": {"columns": "the atom (and its neighbours), its distance from the defect in Å, its initial-state shift in r²SCAN, and the change in that from the perfect film, in eV", "rows": ["O 130 (Zn3) 1.67 -0.39 0.04", "Zn 33 (4 O) 2.45 0.13 0.04", "Zn 38 (5 O, was 4 O) 2.62 -0.20 -0.25", "O 91 (In2Zn2) 2.66 0.20 -0.14", "In 0 (5 O) 2.78 0.33 -0.16", "In 8 (5 O, was 6 O) 2.88 0.03 0.03", "O 147 (Zn4) 3.03 -0.24 -0.14", "O 152 (InZn3) 3.17 -0.48 -0.54", "O 148 (InZn3) 3.32 0.18 -0.33", "O 120 (InZn3) 3.40 0.34 0.04", "Zn 49 (4 O) 3.41 0.00 0.08", "Zn 36 (4 O) 3.46 -0.05 0.13", "O 90 (InZn3) 3.51 -0.07 0.07", "Zn 29 (4 O) 3.69 0.00 -0.27", "O 132 (In3Zn) 3.69 0.24 -0.07", "Zn 41 (5 O) 3.75 -0.02 0.03", "O 149 (Zn3) 3.80 -0.51 -0.11", "O 80 (Zn4) 3.82 0.09 0.04", "O 94 (InZn4) 3.98 0.05 0.07", "Zn 35 (4 O) 4.00 0.20 -0.10"]}, "initial-state_shifts_in_r²SCAN_of_the_cell's_83_O_other_than_a_hydroxyl's": {"mean_change_from_the_perfect_film_of_the_11_within_4_Å_eV": -0.1, "greatest_eV": {"here": 0.66, "at_the_same_sites_in_the_perfect_film": 0.61}, "number_over_+0.8_eV": {"here": 0, "at_the_same_sites_in_the_perfect_film": 0}}, "rough_addition_to_the_shifts_beside_the_defect_if_it_were_alone,_with_no_background_or_free_carriers,_as_a_point_charge_in_the_film's_calculated_static_permittivity_eV": -0.19, "mean_seconds_for_one_hole_on_16_vCPUs,_with_the_last_two_starting_from_r²SCAN's_orbitals": {"the start in PBEsol": 186, "r²SCAN": 298, "LAK": 442, "HSE06": 1817}, "run_times": ["r²SCAN ground state, with core levels and field gradients, in VASP, 2 runs (156 to 157 atoms): 342 to 397 s each on 16 vCPUs (AMD EPYC).", "single points with a core hole in r²SCAN, then LAK, then HSE06, in VASP, 3 runs (157 atoms): 2,201 to 3,251 s each on 16 vCPUs (AMD EPYC, Intel Xeon).", "LAK ground state, with core levels and field gradients, in VASP (157 atoms): 535 s on 16 vCPUs (Intel Xeon).", "HSE06 ground state, with core levels and field gradients, in VASP (157 atoms): 2,478 s on 16 vCPUs (Intel Xeon)."]}